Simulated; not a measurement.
{"formula": "Bi3ScTi3O12", "space_group": "Pc", "property": "spin–orbit splittings at the band edges", "method": {"name": "r²SCAN with spin–orbit coupling", "program": "dft", "known_error": "In our tests on 11 semiconductors with no atom heavier than tellurium, r²SCAN's split-off energies were typically 5% under the measured ones (in Carrier and Wei, arXiv:cond-mat/0403409), while its gaps are usually too narrow, and its spin splittings have had only one test against measurement (Sakano et al., arXiv:1205.3005)."}, "notes": ["The bands, and so the gap, were made self-consistent with spin–orbit coupling, with no atom moved.", "Coordinates of k are in the reciprocal axes of the conventional cell."], "structure": {"cell": {"a": 16.741, "b": 5.274, "c": 5.402, "beta": 98.08}, "sites": [["Bi", "2a", 0, 0.2319, 0], ["Bi", "2a", 0.1568, 0.2664, 0.5641], ["Bi", "2a", 0.4557, 0.252, 0.7017], ["Sc", "2a", 0.7243, 0.2527, 0.8645], ["Ti", "2a", 0.3254, 0.2511, 0.0946], ["Ti", "2a", 0.5934, 0.2506, 0.224], ["Ti", "2a", 0.8322, 0.257, 0.3633], ["O", "2a", 0.0785, 0.0067, 0.765], ["O", "2a", 0.0809, 0.4937, 0.2697], ["O", "2a", 0.2207, 0.2968, 0.0505], ["O", "2a", 0.3409, 0.0486, 0.7925], ["O", "2a", 0.363, 0.4681, 0.3797], ["O", "2a", 0.4785, 0.1642, 0.1183], ["O", "2a", 0.5678, 0.4573, 0.4683], ["O", "2a", 0.62, 0.0557, 0.8953], ["O", "2a", 0.7046, 0.3754, 0.2333], ["O", "2a", 0.788, 0.0472, 0.6144], ["O", "2a", 0.835, 0.4324, 0.0331], ["O", "2a", 0.9361, 0.1754, 0.4073]], "relaxed_in": "r²SCAN", "starting_structure": "a guess, made by putting other elements into another crystal's structure, and relaxing or resizing it with learned potentials"}, "values": {"r²SCAN_gap_without_the_coupling_eV": 2.74, "r²SCAN_gap_with_the_coupling_eV": 2.69, "valence_top_at": "near k = (0.5, 0.17, 0)", "conduction_bottom_at": "near k = (0.33, 0, 0)", "valence_spin_splitting_meV": 3, "conduction_spin_splitting_meV": 7, "conduction_spin_splitting_coefficient_α_eV_Å": 0.15}, "ground_state": {"method": "r²SCAN", "program": "dft", "energy_above_hull_meV_per_atom": 8, "magnetic_order": "none"}, "notes_on_the_results": {"notes": ["Without the coupling, neither edge is a threefold level that lies clear of the other bands, so no split-off energy is given.", "Spins at the valence edge: the band's two branches lie 3.0 meV apart. The edge lies 0.199 Å⁻¹ from the zone-boundary point k = (0.5, 0, 0), where time reversal makes them meet, and 41 meV higher than the band there. That is more than the splitting, so the edge has been moved by something else, and no linear coefficient describes it.", "Spins at the conduction edge: the band's two branches lie 7.0 meV apart. The edge lies 0.063 Å⁻¹ from the zone-boundary point k = (0.5, 0, 0), where time reversal makes them meet, and 2.0 meV lower than the band there. Near that point they part by 2αk, with a linear coefficient α of 0.15 eV Å along [0 1 0], 0.11 roughly along [1 0 −3], and next to nothing at right angles to both. The edge's offset is partly in a direction with less splitting, and parts the levels only as 0.028 Å⁻¹ would at the largest α. The spins mix Rashba's pattern with Dresselhaus's. Their component along any one axis makes up at most 53% of their squared length, with each direction of k weighted by its splitting squared. Rashba's pattern makes up 18% of the spins' squared length, with the same weights.", "The remaining notes are on the crystal's structure and ground state.", "Without spin–orbit coupling, a wide gap in r²SCAN of an oxide of Bi is typically within about 10% of the measured edge of absorption."]}, "run_times": {"this_property": ["r²SCAN+SOC single point with band energies (38 atoms, 24 k-points, with a search for the band edges over many further k-points): 3.7 min on 16 vCPUs (AMD EPYC)."]}}